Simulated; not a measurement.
{"formula": "Sc2Ga3Al", "space_group": "Fmmm", "property": "relaxed structure and formation energy", "method": {"name": "r²SCAN", "program": "dft", "known_error": "On alloys and other crystals with few anions or none in our tests, it missed measured formation enthalpies by 0.05 eV per atom and volumes by 1.5% on average. Its competing phases and elements may have used any of our builds. Put on one zero, their energies agreed within 0.13 meV per atom in nine of ten, but about one magnetic run in fifty ended in another state."}, "notes": ["A learned potential took the relaxation's first steps, and DFT finished it. No distortion of lower symmetry was looked for, except any that an order of spins or orbitals brings, so the crystal may be unstable against one.", "The hull is built from a list of measured and predicted phases of these elements, in the same method. Most of those were relaxed by a learned potential and then loosely by DFT, which in a few left the potential's cell as it was.", "In our tests the cohesive energies of 22 transition metals missed by 0.4 eV per atom on average, and a compound carries its elements' errors in proportion.", "The states at the Fermi level are averaged over about 0.1 eV.", "A label such as Sc1 counts that element's sites, in the structure's order.", "The formation energy is relative to hcp Sc (ferromagnetic in r²SCAN, unlike the real metal; the moments lower that metal by about 40 meV per Sc atom), α-Ga and fcc Al.", "Our list of phases has no other structure of this formula, so none was compared."], "values": {"formation_energy_eV_per_atom": -0.593, "energy_above_hull_meV_per_atom": 16, "cohesive_energy_eV_per_atom": 3.95, "band_gap_eV": 0.0, "states_at_fermi_level_per_eV_per_atom": 0.36, "unenhanced_sommerfeld_coefficient_mJ_per_K2_per_mol_of_atoms": 0.85, "density_g_per_cm3": 5.13, "volume_Å3_per_atom": 17.58, "magnetic_order": "none", "dimensions_of_bonding": 3, "is_polar": false, "nearest_neighbours_Å": {"Ga–Al": 2.49, "Ga–Ga": 2.49, "Sc–Ga": 2.97, "Sc–Al": 2.98}, "neighbours": {"Sc1": "4 Al at 2.98 Å, 8 Ga at 2.98 Å and 2 Sc at 3.27 Å", "Sc2": "10 Ga (6 at 2.97 and 4 at 2.99 Å), 2 Al at 2.99 Å and 2 Sc at 3.23 and 3.30 Å", "Ga1": "2 Ga at 2.49 Å, 1 Al at 2.50 Å and 6 Sc (2 at 2.97 and 4 at 2.98 Å)", "Ga2": "2 Ga at 2.49 Å, 1 Al at 2.49 Å and 6 Sc (2 at 2.97, 2 at 2.98 and 2 at 2.99 Å)", "Al": "3 Ga (2 at 2.49 and 1 at 2.50 Å) and 6 Sc (4 at 2.98 and 2 at 2.99 Å)"}, "lowest_mixture_of_other_formulas": [{"formula": "ScGa2", "space_group": "Imma", "share_of_atoms": 0.625, "formation_energy_eV_per_atom": -0.624, "structure_is_from": "the Materials Project"}, {"formula": "Sc2Ga2Al", "space_group": "P4/mbm", "share_of_atoms": 0.208, "formation_energy_eV_per_atom": -0.663, "structure_is_from": "Alexandria"}, {"formula": "ScAl3", "space_group": "Pm-3m", "share_of_atoms": 0.167, "formation_energy_eV_per_atom": -0.481, "structure_is_from": "the Materials Project"}], "energy_above_that_mixture_meV_per_atom": 16}, "structure": {"cell": {"a": 6.531, "b": 8.642, "c": 14.953}, "sites": [["Sc", "8f", 0.25, 0.25, 0.25], ["Sc", "8g", 0.2476, 0, 0], ["Ga", "8i", 0, 0, 0.1663], ["Ga", "16m", 0, 0.2499, 0.4169], ["Al", "8i", 0, 0, 0.3335]], "relaxed_in": "r²SCAN", "before_relaxation": {"source": "a calculated one from the Alexandria database", "space_group": "Fmmm", "cell": {"a": 6.565, "b": 8.691, "c": 15.101}, "sites": [["Sc", "8f", 0.25, 0.25, 0.25], ["Sc", "8g", 0.2471, 0, 0], ["Ga", "8i", 0, 0, 0.1666], ["Ga", "16m", 0, 0.2495, 0.4168], ["Al", "8i", 0, 0, 0.3334]]}}, "notes_on_the_results": {"notes": ["The relaxed crystal is itself among the listed phases, one from Alexandria.", "No lower state came from starting with parallel spins."]}, "run_times": {"relaxation_and_ground_state": ["The learned potential PET-MAD, first guess at the structure, which DFT may not use (12 atoms): 15 s on 4 vCPUs (AMD EPYC).", "r²SCAN single point, 4 runs (12 atoms): from 13 s (189 k-points, light settings) to 24 s (189 k-points, spin-polarised, light settings) on 4 vCPUs (AMD EPYC), summing to 67 s.", "r²SCAN single point (12 atoms, 504 k-points): 11 s on 16 vCPUs (AMD EPYC).", "r²SCAN relaxation, 2 runs (12 atoms): 12 s (189 k-points, 5 steps) and 16 s (504 k-points, 4 steps) on 16 vCPUs (AMD EPYC).", "r²SCAN single point with band energies (12 atoms, 240 k-points, bands at 183 k-points): 17 s on 16 vCPUs (AMD EPYC).", "Together these used 20 vCPU-minutes."]}}